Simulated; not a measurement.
{"formula": "ErMoO4Cl", "space_group": "C2/m", "property": "point defect", "of": {"defect": "Cl on O's site", "site": ["O", "8j", 0.2006, 0.309, 0.1534]}, "method": {"name": "r²SCAN supercell at one k-point, searched from several starting structures in PBEsol, relaxed in VASP, given its energies by single points in our DFT code, corrected for its size, and set against HSE06's band edges", "program": "VASP 6.6.1 for the supercells' structures, with our DFT code for their energies, our DFT code for the band edges and the permittivity, and pydefect 0.10.1 for the correction", "known_error": "This sort of defect wasn't checked systematically, but donors' levels deeper than 0.1 eV were 0.4 eV from measured ones on average, and anion vacancies' 0.6 eV; formation energies were 0.5 eV off for Schottky and Frenkel pairs, nearly all in halides, and a like calculation of neutral oxygen vacancies was 0.8 eV off. All those tests but the oxygen vacancies' had VASP's energies for the supercells, and not our DFT code's. The cells weren't relaxed again in our DFT code, which would usually change the energies only slightly. A capture's relaxation and emission peak are more sensitive to that."}, "notes": ["Charges from +1 to −1 were calculated, in a supercell of 56 atoms whose images lie 9.9 Å apart. There, at one mean-value k-point, away from Γ, VASP relaxed twelve defect structures with PBEsol, and then, with r²SCAN, the best at each charge that the defect held. A relaxation stops, often at its first step in the second functional, once it is predicted to gain under 4 meV more in the first or 8 meV in the second, and that gain is counted. One that runs out of steps may have up to 50 meV left. The size correction (after Kumagai and Oba) uses a static permittivity of 8.2 to 10.2 by axis. Of three sites it is on the one that is lowest at a charge of +1, by 0.09 and 0.38 eV in PBEsol. Its other charges were started only there, and on another site its levels may differ.", "Aligned by the mean electrostatic potential, HSE06's valence-band top lies 0.51 eV below r²SCAN's, and its conduction-band bottom 0.34 eV above r²SCAN's, whose gap is 2.91 eV with the supercell's settings. The 4f electrons of Er are held in the core, so any band edge, level or trapping that they would bring is left out. Unless it is said below, a deep level stays put while those edges move, so its depth changes by that edge's shift.", "Only the nearest neighbours are listed, so longer bonds may be left out. In such a compound of Mo, HSE06's gap may be too wide as well as too narrow, and the levels' depths err with it. The edges' error also passes into the formation energies of charged states, and of those with a shallow or localised carrier.", "The remaining notes are on the crystal's structure and ground state.", "Er is calculated as trivalent, with its 4f electrons held in the core, so their moment and levels are left out. Its PAW file is pslibrary's, regenerated with an added f projector that was set by agreement with VASP.", "The gap in r²SCAN is usually too narrow, but the 4f levels that are left out, above all Pr's and Tb's, can really lie inside a wide gap, and make the real one narrower still."], "caution": "Some of these results are doubtful; see the notes after them.", "structure": {"cell": {"a": 10.157, "b": 7.162, "c": 6.785, "beta": 107.41}, "sites": [["Er", "4i", 0.2229, 0, 0.1105], ["Mo", "4i", 0.3626, 0, 0.7314], ["O", "4i", 0.2954, 0, 0.4636], ["O", "4i", 0.4569, 0, 0.1989], ["O", "8j", 0.2006, 0.309, 0.1534], ["Cl", "4i", 0.0093, 0, 0.7645]], "relaxed_in": "r²SCAN", "starting_structure": "a calculated one from the Materials Project"}, "values": {"host_band_gap_eV": 3.76, "stable_charges": [1, 0], "further_charges_may_be_stable": true, "transition_levels": [{"charges": "+1/0", "above_valence_band_eV": 2.35, "below_conduction_band_eV": 1.4}], "formation_energy_with_fermi_level_at_valence_band_top_eV": {"+1": null, "0": 1.53}, "formation_energy_with_fermi_level_in_mid_gap_eV": null, "growth_for_these_energies": {"favours_the_defect": "most", "chemical_potentials_from_elements_at_0_K_eV": {"Cl": -1.2, "O": -2.4}, "in_equilibrium_with": ["solid ErCl₃", "solid MoO₂ from the Materials Project"]}, "opposite_growth": {"chemical_potentials_from_elements_at_0_K_eV": {"Cl": -1.2, "O": -1.85}, "in_equilibrium_with": ["Cl₂ gas at 1000 K and 1 bar", "solid Er₂Mo₃O₁₂ (structure by analogy)", "solid Er₂MoO₆ from the Materials Project"], "adds_to_formation_energy_eV": 0.55}, "unpaired_electrons": {"+1": 0, "0": 1}}, "ground_state": {"method": "r²SCAN", "program": "our DFT code", "energy_above_hull_meV_per_atom": 0, "magnetic_order_without_4f_moments": "none"}, "notes_on_the_results": {"notes": ["The formation energies and levels are from single points in our DFT code with r²SCAN, at the same k-point, on the structures that VASP relaxed: the perfect cell's and the defect's at charges of +1, 0 and −1. The elements' energies are our DFT code's too, as the chemical potentials are. The structures, the spins, the orbitals that decide which states count and the relaxation that follows a capture are VASP's. So are r²SCAN's own gap and band edges above, and the energy by which the perfect crystal traps a carrier, which therefore compares only roughly with the energies here. Our DFT code holds the 4f electrons of Er in the core too, with an f projector that was set by agreement with VASP.", "At a charge of +1, it has 1 Mo at 2.52 Å, 2 Er at 2.64 to 2.85 Å and 4 O at 2.79 to 2.95 Å, where O had 1 Mo at 1.79 Å, 2 Er at 2.25 to 2.55 Å and 4 O at 2.74 to 3.01 Å, and lies 0.5 Å off the site, and one Mo atom has moved 1.0 Å away from the defect's site. At a charge of 0, with one unpaired electron and 84% of the atoms' spin on one Mo, it has 1 Mo at 2.45 Å, 2 Er at 2.62 to 2.87 Å and 2 O at 2.85 to 2.94 Å, where O had 1 Mo at 1.79 Å, 2 Er at 2.25 to 2.55 Å and 2 O at 2.74 to 3.01 Å, and lies 0.5 Å off the site, and one Mo atom has moved 0.9 Å away from the defect's site.", "At a charge of −1 the extra electrons spread widely from each of the search's usual starting structures that settled in PBEsol, whose conduction band lies too low. So three distorted starting structures were relaxed again at a k-point where that band lies 0.18 eV higher. None gave a settled structure with those electrons localised in the gap. A DX centre isn't ruled out.", "These numbers aren't settled, and are only for information. With the Fermi level at the valence-band top, the formation energy came out at 6.18 eV at a charge of −1.", "Cl₂ and O₂ are taken as no richer than at 1000 K and 1 bar, and all else is at 0 K. With the Fermi level near enough to the valence-band top its energy may be below zero, and if so it would form until it had pushed the Fermi level back. The supercell's shape and volume were held, and the strain around this Cl reaches its images, so the formation energies may be too high or too low.", "At one or more charges, the potentials at the distant atoms, on which the correction for the supercell's size is aligned, disagree among themselves. So that correction is unusually uncertain there, and the values that it's likeliest to spoil aren't given."]}, "run_times": {"this_property": ["Our DFT code, r²SCAN single point (14 atoms, 48 k-points): 9 s on 4 vCPUs (AMD EPYC).", "Our DFT code, HSE06 single point with band energies (14 atoms, 48 k-points, bands at 5 k-points): 2.3 min on 16 vCPUs (AMD EPYC).", "Our DFT code, r²SCAN single point with band energies (14 atoms, 84 k-points, bands at 4 k-points): 12 s on 4 vCPUs (AMD EPYC).", "Our DFT code, r²SCAN DFPT Γ-point phonons, permittivity and Born charges with their ground state (14 atoms, 48 k-points): 4.8 min on 16 vCPUs (AMD EPYC).", "pydefect, finite-size charge corrections, 13 runs: 2 to 4 s each on 4 vCPUs, summing to 32 s.", "Our DFT code, r²SCAN single point, 4 runs (56 atoms, 1 k-point): from 12 s (charged cell) to 61 s (spin-polarised) on 16 vCPUs (Intel Xeon), summing to 1.9 min.", "Its runs, timed or not, include those on the perfect crystal, and any on an element, but not those behind its hull of competing phases."]}}